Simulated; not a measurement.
{"formula": "SnO", "space_group": "Pca2_1", "property": "relaxed structure and formation energy", "method": {"name": "r²SCAN+rVV10", "program": "our DFT code", "known_error": "On layered crystals in our tests, it missed measured formation enthalpies by 0.08 eV per atom and volumes by 1.9% on average. Its competing phases and elements may have used one too. Put on one zero, their energies agreed within 0.13 meV per atom in nine of ten, but about one magnetic run in fifty ended in another state."}, "notes": ["A learned potential took the relaxation's first steps, and DFT finished it. No distortion of lower symmetry was looked for, except any that an order of spins or orbitals brings, so the crystal may be unstable against one.", "The values with spin–orbit coupling rest on a further run, with no atom moved. All the others leave it out. In our tests on six compounds, our DFT code and VASP differed by 0.01 eV per atom on average in the coupling's effect on the formation energy.", "The hull is built from a list of measured and predicted phases of these elements, in the same method. Most of those were relaxed by a learned potential and then loosely by DFT, which in a few left the potential's cell as it was.", "The formation energy is relative to grey Sn and O₂ molecules.", "The gap in r²SCAN+rVV10 is typically 20 to 30% too narrow, by our tests."], "structure": {"cell": {"a": 5.343, "b": 5.617, "c": 5.07}, "sites": [["Sn", "4a", 0.0211, 0.2296, 0], ["O", "4a", 0.1267, 0.1008, 0.3729]], "relaxed_in": "r²SCAN+rVV10", "before_relaxation": {"source": "a calculated one from the Alexandria database", "space_group": "Pca2_1", "cell": {"a": 5.589, "b": 5.781, "c": 5.266}, "sites": [["Sn", "4a", 0.0317, 0.222, 0], ["O", "4a", 0.1299, 0.0929, 0.3659]]}}, "values": {"formation_energy_eV_per_atom": -1.406, "energy_above_hull_meV_per_atom": 59, "cohesive_energy_eV_per_atom": 4.56, "band_gap_eV": 1.87, "gap_is_direct": false, "least_direct_gap_eV": 2.35, "density_g_per_cm3": 5.88, "volume_Å3_per_atom": 19.02, "magnetic_order": "none", "formation_energy_with_spin_orbit_eV_per_atom": -1.394, "band_gap_with_spin_orbit_eV": 1.82, "least_direct_gap_with_spin_orbit_eV": 2.3, "dimensions_of_bonding": 2, "is_polar": true, "nearest_neighbours_Å": {"Sn–O": 2.1}, "neighbours": {"Sn": "3 O (1 at 2.10 and 2 at 2.12 Å) [SnO₃ trigonal pyramid]", "O": "3 Sn (1 at 2.10 and 2 at 2.12 Å)"}, "shortest_distances_of_other_pairs_Å": {"Sn–Sn": 3.52}, "lowest_mixture_of_other_formulas": [{"formula": "SnO2", "space_group": "P4_2/mnm", "share_of_atoms": 0.75, "formation_energy_eV_per_atom": -1.953, "structure_is_from": "the Materials Project"}, {"formula": "Sn", "share_of_atoms": 0.25}], "energy_above_that_mixture_meV_per_atom": 59}, "measured": ["Measured on SnO (P4/nmm): band gap 0.7 eV.", "Measured on SnO (P4/nmm): cohesive energy 833 kJ/mol (heats of formation).", "Measured on SnO (P4/nmm): cohesive energy 837.1 kJ/mol (atomisation enthalpy at 298 K).", "Measured on SnO (tP4, P4/nmm): density 6.45 g/cm³.", "Measured on SnO (tetragonal, PbO (red) type, P4/nmm): density 6.4 g/cm³ (X-ray).", "Measured on SnO (tetragonal, P4/nmm): density 6.446 g/cm³.", "Measured on SnO (tetragonal, P4/nmm): formation enthalpy -280.71 kJ/mol, or -1.4547 eV/atom (298 K).", "Measured on SnO (P4/nmm): formation enthalpy -68.4 kcal/mol (single crystal, 298 K).", "Measured on SnO (P4/nmm): formation enthalpy -280.7 kJ/mol (298 K).", "Measured on SnO (P4/nmm): smallest direct gap 2.27 eV.", "Measured on SnO (P4/nmm): volume 17.46 Å³/atom (diffraction).", "Measured on SnO (P4/nmm): volume 17.48 Å³/atom (diffraction)."], "notes_on_the_results": {"notes": ["Through its 3 O, Sn shares corners with 6 Sn (Sn–O–Sn 113 to 123°).", "The strongest bonds, judged by their lengths, form layers, and the shortest contact between those is Sn–O at 3.90 Å.", "Another structure of this formula, a measured one (COD 1100021) in space group P4/nmm, lies 20 meV per atom below the crystal. That structure has a formation energy of −1.426 eV per atom and 17.2 Å³ per atom, and is listed with 4 atoms in its primitive cell. On its own mesh of k-points, that structure's gap is 0.1 eV in r²SCAN+rVV10 (a full calculation, which looks between those k-points, may find it up to 1 eV narrower, or closed).", "The relaxed crystal is itself among the listed phases, one built by analogy with a form of PbO.", "No moments survive from a start with parallel spins.", "The band gap is indirect, from a point near k = (0.16, 0, 0) to a point near k = (0.41, 0.5, 0.34). The least direct gap lies at a point near k = (0.04, 0.11, 0). Here k is in the reciprocal axes of the conventional cell."]}, "run_times": {"relaxation_and_ground_state": ["The learned potential PET-MAD, first guess at the structure, which DFT may not use (8 atoms): 12 s on 4 vCPUs (AMD EPYC).", "Our DFT code, r²SCAN+rVV10 single point, 2 runs (8 atoms): 6 s (48 k-points) and 10 s (54 k-points, spin-polarised) on 4 vCPUs (AMD EPYC).", "Our DFT code, r²SCAN+rVV10 relaxation (8 atoms, 54 k-points, 9 steps): 19 s on 4 vCPUs (AMD EPYC).", "Our DFT code, r²SCAN+rVV10 relaxation (8 atoms, 250 k-points, 2 steps): 7 s on 16 vCPUs (AMD EPYC).", "Our DFT code, r²SCAN+rVV10 single point with band energies, 4 runs (8 atoms, 54 k-points): from 8 s (bands at 10 k-points) to 15 s (bands at 96 k-points) on 4 vCPUs (AMD EPYC), summing to 45 s.", "Our DFT code, r²SCAN+rVV10+SOC single point with band energies (8 atoms, 48 k-points, bands at 17 k-points): 9 s on 16 vCPUs (AMD EPYC).", "Together these used 10 vCPU-minutes."]}}